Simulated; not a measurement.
{"formula": "Rb2KScH6", "space_group": "Fm-3m", "property": "spin–orbit splittings at the band edges", "method": {"name": "r²SCAN with spin–orbit coupling", "program": "dft", "known_error": "In our tests on 11 semiconductors with no atom heavier than tellurium, r²SCAN's split-off energies were typically 5% under the measured ones (in Carrier and Wei, arXiv:cond-mat/0403409), while its gaps are usually too narrow, and its spin splittings have had only one test against measurement (Sakano et al., arXiv:1205.3005)."}, "notes": ["The bands, and so the gap, were made self-consistent with spin–orbit coupling, with no atom moved.", "The crystal has an inversion, which with time reversal keeps every level twofold, so no band's spins are split.", "The remaining notes are on the crystal's structure and ground state.", "The gap in r²SCAN is typically 20 to 30% too narrow, by our tests."], "structure": {"cell": {"a": 9.121}, "sites": [["Rb", "8c", 0.25, 0.25, 0.25], ["K", "4a", 0, 0, 0], ["Sc", "4b", 0.5, 0.5, 0.5], ["H", "24e", 0.2821, 0, 0]], "relaxed_in": "r²SCAN", "starting_structure": "a calculated one from the Open Quantum Materials Database"}, "values": {"r²SCAN_gap_without_the_coupling_eV": 3.44, "r²SCAN_gap_with_the_coupling_eV": 3.44, "valence_top_at": "X", "conduction_bottom_at": "X", "valence_spin_splitting_meV": 0, "valence_spin_splitting_coefficient_α_eV_Å": 0, "conduction_spin_splitting_meV": 0, "conduction_spin_splitting_coefficient_α_eV_Å": 0}, "ground_state": {"method": "r²SCAN", "program": "dft", "energy_above_hull_meV_per_atom": 22, "magnetic_order": "none"}, "notes_on_the_results": {"notes": ["Without the coupling, neither edge is a threefold level that lies clear of the other bands, so no split-off energy is given."]}, "run_times": {"this_property": ["r²SCAN+SOC single point with band energies (10 atoms, 4×4×4 k-mesh, with a search for the band edges over many further k-points): 5 s on 16 vCPUs (Intel Xeon)."]}}